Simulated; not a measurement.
{"formula": "MnAl12", "space_group": "Im-3", "property": "dilute substitutional solute", "of": {"solute": "Ir"}, "method": {"name": "r²SCAN supercell, relaxed in a fixed cell and corrected for its strain", "program": "dft", "known_error": "In pure non-magnetic metals, plain r²SCAN missed 22 measured heats of solution by 0.13 eV on average and up to 0.5, 32 changes of volume by 0.6 Å³ and up to 3.8, with transition metals' the worst, and 18 bindings with a vacancy by 0.07 eV and up to 0.2, and all three heats at saturation were 0.3 to 0.7 eV too high; no compound was checked; no magnet was checked in this functional."}, "notes": ["One atom of Ir took the place of one of Mn or Al in an antiferromagnetic supercell of 52 atoms that repeats every 10.5 Å, and the atoms were relaxed in the fixed cell. Each of two unlike sites was calculated.", "The remaining notes are on the crystal's structure and ground state.", "r²SCAN can give a metal moments that are too large, or that the real one lacks, and can choose the wrong order."], "structure": {"cell": {"a": 7.457}, "sites": [["Mn", "2a", 0, 0, 0], ["Al", "24g", 0, 0.1868, 0.3042]], "relaxed_in": "r²SCAN", "starting_structure": "a calculated one from the Materials Project"}, "values": {"replaces": "Mn", "heat_of_solution_from_its_element_eV": -2.46, "chemical_potential_of_the_replaced_atom_for_that_heat_from_its_element_eV": -0.93, "heat_of_solution_at_saturation_eV": 0.56, "change_of_volume_Å3_per_solute_atom": -1.1, "solute_moment_μB": 0.1}, "ground_state": {"method": "r²SCAN", "program": "dft", "energy_above_hull_meV_per_atom": 3, "magnetic_order": "antiferromagnetic"}, "notes_on_the_results": {"notes": ["Its heat of solution on Mn is −2.46 eV, counted from fcc Ir (space group Fm-3m), so dissolving it gives off heat. That is for the growth of the host that favours the solute most, with a chemical potential, counted from the element at 0 K, of −0.93 eV for Mn, in equilibrium with elemental Al and solid Mn₃Al₁₀ from the Materials Project. The heat would be −1.41 eV on Al, in the growth that favours each. At saturation the heat on Mn is 0.56 eV, with chemical potentials, counted from the elements at 0 K, of −3.02 eV for Ir and −0.93 eV for Mn, in equilibrium with elemental Al, solid Mn₃Al₁₀ from the Materials Project and solid Ir₂Al₉ from the Materials Project. The higher the heat at saturation, the less dissolves.", "With the Ir on Mn, relaxing moves the nearest atoms: 12 Al by 0.05 Å outwards. The Ir stays on the site, and as nearest neighbours has 12 Al at 2.71 Å. By the cell's stress and the host's bulk modulus, each atom of Ir would shrink the crystal by 1.1 Å³, or 7% of a mean atom's volume. The Ir has a moment of 0.11 μB. A real solute's may fluctuate or be screened, which this calculation can't show, and its size and heat depend on it. The cell has a net moment of 0.49 μB, against the solute's.", "On Al the Ir would change the volume by −5.5 Å³, has next to no moment, and has 10 Al at 2.61 to 2.83 Å and 1 Mn at 2.78 Å.", "No site between the atoms was calculated. Each cell was relaxed again after the Ir had been pushed 0.3 Å off its place, so that no symmetry could hold it. That gained no more than 0.02 eV. A lower form may still have been missed. Zero-point motion and the entropy of vibrations are left out."]}, "run_times": {"this_property": ["Choice of a supercell: 2 s on 16 vCPUs (AMD EPYC).", "r²SCAN single point (26 atoms, 432 k-points, spin-polarised): 8 s on 16 vCPUs (AMD EPYC).", "r²SCAN single point, 8 runs (spin-polarised): from 10 s (26 atoms, 432 k-points) to 3.4 min (52 atoms, 6×6×6 k-mesh) on 16 vCPUs (AMD EPYC), summing to 6.0 min.", "r²SCAN relaxation in a fixed cell, 6 runs (52 atoms, 3×3×3 k-mesh, spin-polarised): from 15 s (3 steps) to 77 s (5 steps) on 16 vCPUs (AMD EPYC), summing to 4.4 min.", "Together these used 2.8 vCPU-hours.", "Its runs, timed or not, include those on the perfect crystal, but not any shared ones behind its elements' energies and its competing phases."]}}